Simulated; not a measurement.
{"formula": "WSe2", "space_group": "R3m", "property": "point defect", "of": {"defect": "Nb on W's site"}, "method": {"name": "HSE06 supercell at one k-point, with the atoms held where r²SCAN+rVV10 left them after a search in PBEsol, and corrected for its size", "program": "VASP 6.6.1, with our DFT code for the band gap and the permittivities, and pydefect 0.10.1 for the correction"}, "notes": ["Charges from +2 to −1 were calculated, in a supercell of 48 atoms whose images lie 10.1 Å apart. There, at one mean-value k-point, away from Γ, VASP relaxed twelve defect structures with PBEsol, and then, with r²SCAN+rVV10, the best at each charge that the defect held. A relaxation stops, often at its first step in the second functional, once it is predicted to gain under 4 meV more in the first or 8 meV in the second, and that gain is counted. One that runs out of steps may have up to 50 meV left. The size correction (after Kumagai and Oba) uses a static permittivity of 6.3 to 14.6 by axis.", "Where Nb has a partly filled d or f shell, its levels are less sure, since its structures and spins come from semilocal functionals, and a hybrid too can misplace such a shell.", "Each charge's spin was chosen at a k-point that splits degenerate levels, and in PBEsol unless another came close there, so a higher one may be the true one. Only the nearest neighbours are listed, so longer bonds may be left out.", "A shallow level's depth isn't the hybrid's own, since the model takes its mass and permittivity from the study in r²SCAN.", "The remaining notes are on the crystal's structure and ground state.", "The gap in r²SCAN+rVV10 is typically 20 to 30% too narrow, by our tests.", "With spin–orbit coupling a gap in r²SCAN+rVV10 is usually too narrow, so it needn't be nearer the real one than the gap without."], "structure": {"cell": {"a": 3.302, "c": 19.741}, "sites": [["W", "3a", 0, 0, 0], ["Se", "3a", 0, 0, 0.2491], ["Se", "3a", 0, 0, 0.4177]], "relaxed_in": "r²SCAN+rVV10", "starting_structure": "a calculated one from the Alexandria database"}, "values": {"host_band_gap_eV": 1.54, "stable_charges": [0, -1], "transition_levels": [{"charges": "0/-1", "above_valence_band_eV": 0.09, "below_conduction_band_eV": 1.45, "kind": "shallow acceptor"}]}, "ground_state": {"method": "r²SCAN+rVV10", "program": "our DFT code", "energy_above_hull_meV_per_atom": 0, "magnetic_order": "none"}, "notes_on_the_results": {"notes": ["VASP then ran HSE06 on two of the defect's structures and on the perfect cell, with the atoms held. Those are the states that were stable in r²SCAN or might become so, with any other spin that lay lowest in PBEsol but that neither of the two could hold, and the hybrid hasn't tested any other charge. The valence-band top is the perfect cell's highest level, moved by r²SCAN's step from its k-point to the true top, and the gap of 1.5 eV is HSE06's by our DFT code. These values leave out spin–orbit coupling, which narrows the ground state's gap by 0.15 eV.", "As the Fermi level rises through the gap, the defect's charge goes from 0 to −1. (0/−1) is shallow: no deeper state of its hole was found, and a hydrogen-like model with a calculated band mass of 0.84 free-electron masses binds it by roughly 0.094 eV. No positive state was found to be stable in the gap.", "Counting from the valence-band top, the study from r²SCAN+rVV10's energies, in the same gap, has (0/−1) shallow, about 0.094 eV from the valence-band top by a hydrogen-like model.", "At a charge of −1, it has 6 Se at 2.58 Å, where W had 6 Se at 2.53 Å."], "on_the_method": {"known_error": "Only two deep acceptors' levels were checked, which were 0.06 and 0.13 eV deeper than measured."}}, "run_times": {"this_property": ["Our DFT code, r²SCAN single point, 2 runs (3 atoms): 5 s (196 k-points) and 8 s (722 k-points) on 4 vCPUs (AMD EPYC).", "Our DFT code, r²SCAN single point with band energies, 4 runs (3 atoms): from 5 s (196 k-points, bands at 26 k-points) to 8 s (196 k-points, bands at 112 k-points) on 4 vCPUs (AMD EPYC), summing to 24 s.", "Our DFT code, HSE06 single point with band energies (3 atoms, 256 k-points, bands at 4 k-points): 21 s on 16 vCPUs (AMD EPYC).", "Our DFT code, r²SCAN DFPT Γ-point phonons, permittivity and Born charges with their ground state (3 atoms, 256 k-points, further k-points of its own for the field's response): 15 s on 4 vCPUs (AMD EPYC).", "pydefect, finite-size charge corrections, 14 runs: 2 to 3 s each on 4 vCPUs, summing to 31 s.", "Its runs, timed or not, include those on the perfect crystal, and the semilocal search for the defect's structures."]}}